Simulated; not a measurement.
{"formula": "Ti4AuSnN2", "space_group": "P-6m2", "property": "relaxed structure and formation energy", "method": {"name": "r²SCAN", "program": "dft", "known_error": "On compounds other than oxides and halides in our tests, it missed measured formation enthalpies by 0.06 eV per atom and volumes by 1.6% on average. Its competing phases and elements may have used any of our builds. Put on one zero, their energies agreed within 0.13 meV per atom in nine of ten, but about one magnetic run in fifty ended in another state."}, "notes": ["A learned potential took the relaxation's first steps, and DFT finished it. No distortion of lower symmetry was looked for, except any that an order of spins or orbitals brings, so the crystal may be unstable against one.", "The values with spin–orbit coupling rest on a further run, with no atom moved. All the others leave it out.", "The hull is built from a list of measured and predicted phases of these elements, in the same method. Most of those were relaxed by a learned potential and then loosely by DFT, which in a few left the potential's cell as it was.", "In our tests the cohesive energies of 22 transition metals missed by 0.4 eV per atom on average, and a compound carries its elements' errors in proportion.", "The states at the Fermi level are averaged over about 0.1 eV.", "A label such as Ti1 counts that element's sites, in the structure's order.", "Our list of phases has no other structure of this formula, so none was compared."], "values": {"formation_energy_eV_per_atom": -1.189, "energy_above_hull_meV_per_atom": 25, "cohesive_energy_eV_per_atom": 5.56, "band_gap_eV": 0.0, "states_at_fermi_level_per_eV_per_atom": 0.49, "unenhanced_sommerfeld_coefficient_mJ_per_K2_per_mol_of_atoms": 1.16, "density_g_per_cm3": 8.05, "volume_Å3_per_atom": 13.8, "magnetic_order": "none", "formation_energy_with_spin_orbit_eV_per_atom": -1.197, "band_gap_with_spin_orbit_eV": 0.0, "states_at_fermi_level_with_spin_orbit_per_eV_per_atom": 0.54, "dimensions_of_bonding": 3, "is_polar": false, "nearest_neighbours_Å": {"Ti–N": 2.08, "Ti–Au": 2.83, "Ti–Sn": 2.91}, "neighbours": {"Ti1": "3 N at 2.11 Å, 9 Ti (3 at 2.86 and 6 at 3.07 Å) and 3 Sn at 2.91 Å", "Ti2": "3 N at 2.08 Å, 3 Au at 2.83 Å and 9 Ti (3 at 2.86 and 6 at 3.07 Å)", "Au": "6 Ti at 2.83 Å and 6 Au at 3.07 Å [anticuboctahedron]", "Sn": "6 Ti at 2.91 Å and 6 Sn at 3.07 Å [anticuboctahedron]", "N": "6 Ti (3 at 2.08 and 3 at 2.11 Å) [NTi₆ octahedron, angles 86 to 95°]"}, "lowest_mixture_of_other_formulas": [{"formula": "Ti2AuN", "space_group": "Cmcm", "share_of_atoms": 0.5, "formation_energy_eV_per_atom": -1.259, "structure_is_from": "Alexandria"}, {"formula": "Ti6N5", "space_group": "C2/m", "share_of_atoms": 0.243, "formation_energy_eV_per_atom": -1.854, "structure_is_from": "Alexandria"}, {"formula": "Ti2Sn3", "space_group": "Cmce", "share_of_atoms": 0.184, "formation_energy_eV_per_atom": -0.303, "structure_is_from": "the Materials Project"}, {"formula": "Ti3SnN", "space_group": "Cmcm", "share_of_atoms": 0.073, "formation_energy_eV_per_atom": -1.076, "structure_is_from": "OQMD"}], "energy_above_that_mixture_meV_per_atom": 25}, "structure": {"cell": {"a": 3.073, "c": 13.502}, "sites": [["Ti", "2g", 0, 0, 0.329], ["Ti", "2h", "1/3", "2/3", 0.1629], ["Au", "1a", 0, 0, 0], ["Sn", "1d", "1/3", "2/3", 0.5], ["N", "2i", "2/3", "1/3", 0.244]], "relaxed_in": "r²SCAN", "before_relaxation": {"source": "a calculated one from the Open Quantum Materials Database", "space_group": "P-6m2", "cell": {"a": 3.075, "c": 13.603}, "sites": [["Ti", "2g", 0, 0, 0.33], ["Ti", "2h", "1/3", "2/3", 0.1646], ["Au", "1a", 0, 0, 0], ["Sn", "1d", "1/3", "2/3", 0.5], ["N", "2i", "2/3", "1/3", 0.2457]]}}, "notes_on_the_results": {"notes": ["Through its 3 N, each Ti shares edges with 3 Ti, and corners with 9 Ti (Ti–N–Ti 93 to 179°). That count leaves out Au and Sn.", "The formation energy is relative to ω-Ti (lower in r²SCAN than its usual form), fcc Au, grey Sn and N₂ molecules.", "No lower state came from starting with parallel or opposed spins."]}, "run_times": {"relaxation_and_ground_state": ["The learned potential PET-MAD, first guess at the structure, which DFT may not use (8 atoms): 11 s on 4 vCPUs (Intel Xeon).", "r²SCAN single point, 10 runs (8 atoms): from 9 s (432 k-points, light settings) to 27 s (432 k-points, spin-polarised, light settings) on 4 vCPUs (AMD EPYC), summing to 2.9 min.", "r²SCAN single point, 2 runs (16 atoms, spin-polarised, light settings): 19 s (216 k-points) and 23 s (288 k-points) on 16 vCPUs (AMD EPYC).", "r²SCAN relaxation (8 atoms, 432 k-points, 6 steps): 22 s on 4 vCPUs (AMD EPYC).", "r²SCAN relaxation (8 atoms, 1,024 k-points, 4 steps): 12 s on 16 vCPUs (AMD EPYC).", "r²SCAN single point with band energies (8 atoms, 507 k-points, bands at 164 k-points): 26 s on 4 vCPUs (AMD EPYC).", "r²SCAN single point with density of states (8 atoms, 300 k-points, 2,400-point k-mesh for the density of states): 24 s on 4 vCPUs (AMD EPYC).", "r²SCAN+SOC single point with density of states (8 atoms, 300 k-points, 2,400-point k-mesh for the density of states): 27 s on 16 vCPUs (AMD EPYC).", "Together these used 39 vCPU-minutes."]}}